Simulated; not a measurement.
{"formula": "Ag5AuTe6", "space_group": "C2/m", "property": "electric field gradients and quadrupole couplings", "method": {"name": "r²SCAN+rVV10", "program": "dft", "known_error": "These runs use's own PAW data, which differ from the ground state's."}, "notes": ["The gradients are for atoms at rest. Vzz is the tensor's principal value of largest size. A coupling is the size of eQVzz/h, for the isotope's tabulated quadrupole moment Q (Stone, IAEA, INDC(NDS)-0833, 2021). A site's number counts its element's sites in the structure's order.", "Spin–orbit coupling is left out, which can move the gradients at and beside Au and Te. In our tests it moved some heavy elements' by next to nothing, and Bi's in Bi₂Se₃ by over half."], "caution": "Some of these results are doubtful; see the notes after them.", "structure": {"cell": {"a": 7.061, "b": 12.275, "c": 7.151, "beta": 109.8}, "sites": [["Ag", "2a", 0, 0, 0], ["Ag", "4g", 0, 0.3359, 0], ["Ag", "4h", 0, 0.1688, 0.5], ["Au", "2d", 0, 0.5, 0.5], ["Te", "4i", 0.2589, 0, 0.73], ["Te", "8j", 0.2461, 0.3359, 0.7552]], "relaxed_in": "r²SCAN+rVV10", "starting_structure": "a calculated one from the Alexandria database"}, "values": {"sites": {"Ag1": {"Vzz_1e21_V_per_m2": 5.81, "asymmetry": 0.03}, "Ag2": {"Vzz_1e21_V_per_m2": -2.28, "asymmetry": 0.0}, "Ag3": {"Vzz_1e21_V_per_m2": 1.3, "asymmetry": 0.13}, "Au": {"Vzz_1e21_V_per_m2": -6.83, "asymmetry": 0.03, "Vzz_axis": "towards a neighbouring Te", "isotope": "197Au", "quadrupole_coupling_size_MHz": 90.3, "highest_NQR_line_MHz": 45.2}, "Te1": {"Vzz_1e21_V_per_m2": 15.5, "asymmetry": 0.08}, "Te2": {"Vzz_1e21_V_per_m2": 15.7, "asymmetry": 0.06}}}, "ground_state": {"method": "r²SCAN+rVV10", "program": "dft", "energy_above_hull_meV_per_atom": 53, "magnetic_order": "none"}, "notes_on_the_results": {"notes": ["At Au, a coarser mesh of k-points changes the gradient by 5%.", "By Löwdin's projections in the DFT code, Au's d orbitals hold 9.58 electrons, and dxy + dx²−y² − (dxz + dyz)/2 − dz² is +0.07, with z along the axis of Vzz. These counts move charge from anions to cations, so they compare only between sites with like neighbours, and to about 0.03 electron. A positive imbalance makes Vzz more positive, but uneven p orbitals, which aren't counted, often outweigh it.", "The gradient at Au is less sure than the known error says. Those of linear gold(I) were 11 to 38% too small, and those of square-planar gold(III) up to 1.9 mm/s off, most of all where the measured one is near zero.", "At Ag1, Ag2, Ag3, Te1 and Te2, a coarser mesh of k-points may change the gradient by up to a quarter, or by 0.04 × 10²¹ V/m² where it is small.", "The remaining notes are on the crystal's structure and ground state.", "Another structure of this formula, one from Alexandria in space group P-1, lies 6 meV per atom below the crystal."]}, "run_times": {"this_property": ["r²SCAN+rVV10 single point with electric field gradients (12 atoms, 9×9×9 k-mesh): 1.8 min on 16 vCPUs (Intel Xeon).", "r²SCAN+rVV10 single point with electric field gradients on a coarser k-mesh as a check (12 atoms, 288 k-points): 42 s on 4 vCPUs (Intel Xeon).", "r²SCAN+rVV10 single point (12 atoms, 288 k-points): 16 s on 16 vCPUs (AMD EPYC).", "Together these used 36 vCPU-minutes."]}}